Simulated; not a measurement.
{"formula": "MnInCl2F", "space_group": "P4/mmm", "property": "orbital make-up of the electronic states", "method": {"name": "r²SCAN+U (U = 1.7 eV on Mn), with Löwdin's projections of the states", "program": "our DFT code", "known_error": "In our tests on eleven compounds of Cr to Ni, VASP's U, which acts on other orbitals than our DFT code's, gave the d states 1 to 9 points more of the valence edge, in one made the lowest empty state another band's, and moved the d states' centre up by up to 0.4 eV and the anion's p down by up to 0.6 in the five where those were compared, while another choice of orbitals often changes a share by 10 to 60% of itself."}, "notes": ["Our DFT code projects the states on free atoms' orbitals, made orthogonal by Löwdin's method, and our own script averages over energy, so counts and shares are approximate.", "A shell's centre is the mean energy of the middle 80% of its filled states, over all its element's atoms, and its marks are the means around their 10% and 90% points. Its count includes its share of the bonds, so a formally empty shell has one too.", "What a shell has below the lowest energy that is counted, as in the 2s bands of N, O and F, is left out, so its count can be short.", "Energies are from the valence-band top, and states are counted down to −12 eV, or −17 for In 5s. A shell may have gaps between its marks, so its centre is a mean and needn't be a level. Weight in a distant band can pull a mark far out, and the centre too.", "The U lowers the filled states of the shell that it acts on and raises the empty ones, so these figures depend on its size.", "The shares of the highest filled and the lowest empty state are means over any states that are degenerate with them. Those within 0.3 eV can differ, since a flatter band nearby can outweigh that state.", "The rest of the states lies in shells that aren't named, such as most elements' outer s, or in no orbital, as between the atoms. Most metals' empty p shells aren't projected on, so their neighbours' counts and shares take in part of that weight.", "These states are calculated without spin–orbit coupling, which would split In 5p.", "The remaining notes are on the crystal's structure and ground state.", "In our tests on five chlorides and bromides, the gap in r²SCAN with a U was up to 1.5 eV too narrow. We have tested no fluoride, whose gap may be several eV too narrow.", "r²SCAN+U can choose the wrong magnetic order, or give one to a crystal that really has none."], "structure": {"cell": {"a": 5.195, "c": 4.047}, "sites": [["Mn", "1a", 0, 0, 0], ["In", "1d", 0.5, 0.5, 0.5], ["Cl", "2f", 0, 0.5, 0], ["F", "1b", 0, 0, 0.5]], "relaxed_in": "r²SCAN+U (U = 1.7 eV on Mn)", "starting_structure": "a calculated one from the Alexandria database"}, "values": {"filled_shells": {"Mn 3d": {"electrons_per_atom": 5.2, "centre_eV": -3.16, "lower_mark_eV": -5.2, "upper_mark_eV": -1.3}, "In 5s": {"electrons_per_atom": 1.9, "centre_eV": -2.34, "lower_mark_eV": -5.2, "upper_mark_eV": -0.6}, "In 5p": {"electrons_per_atom": 0.6, "centre_eV": -3.57, "lower_mark_eV": -5.0, "upper_mark_eV": -1.8}, "Cl 3p": {"electrons_per_atom": 5.5, "centre_eV": -3.3, "lower_mark_eV": -5.0, "upper_mark_eV": -1.6}, "F 2p": {"electrons_per_atom": 5.7, "centre_eV": -4.57, "lower_mark_eV": -6.2, "upper_mark_eV": -2.6}}, "shares_within_0.3_eV_of_the_valence_band_top_percent": {"In 5s": 56, "Cl 3p": 39, "In 5p": 2, "Mn 3d": 2, "the rest": 1}, "shares_within_0.3_eV_of_the_conduction_band_bottom_percent": {"In 5p": 85, "Cl 3p": 2, "In 5s": 1, "the rest": 11}, "shares_of_the_highest_filled_state_percent": {"In 5s": 56, "Cl 3p": 41, "Mn 3d": 2}, "shares_of_the_lowest_empty_state_percent": {"In 5p": 88, "the rest": 12}}, "ground_state": {"method": "r²SCAN+U", "program": "our DFT code", "energy_above_hull_meV_per_atom": 29, "magnetic_order": "antiferromagnetic"}, "run_times": {"this_property": ["Our DFT code, r²SCAN+U single point with density of states (10 atoms, 5×5×5 k-mesh, 11×11×11 k-mesh for the density of states, spin-polarised): 21 s on 16 vCPUs (Intel Xeon)."]}}